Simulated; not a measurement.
{"formula": "IrZnIn2", "space_group": "P6_3/mmc", "property": "orbital make-up of the electronic states", "method": {"name": "r²SCAN, with Löwdin's projections of the states", "program": "our DFT code", "known_error": "In our tests on 61 crystals, our DFT code and VASP agreed within 0.05 eV on a centre and 1 point on a share nine times in ten, but another choice of orbitals often changes a share by 10 to 60% of itself, and typically moves a centre by 0.1 eV, or by 0.3 for an early metal's d and 0.7 for a metal's p."}, "notes": ["Our DFT code projects the states on free atoms' orbitals, made orthogonal by Löwdin's method, and our own script averages over energy, so counts and shares are approximate.", "A shell's centre is the mean energy of the middle 80% of its filled states, over all its element's atoms, and its marks are the means around their 10% and 90% points. Its count includes its share of the bonds, so a formally empty shell has one too.", "In our tests against measurement (in arXiv:1505.05245 and arXiv:2007.11150), r²SCAN put the d states of Zn and Cd 1.6 to 3.2 eV too high.", "Energies are from the Fermi level, and states are counted down to −12 eV, or −17 for Zn 3d, In 5s and In 5p. A shell may have gaps between its marks, so its centre is a mean and needn't be a level. Weight in a distant band can pull a mark far out, and the centre too.", "Densities of states are of both spins, and are converged to about 5%, except beside narrow peaks and in dips. Those at the Fermi level are averaged over about 0.1 eV, so beside a steep edge they take in its tail.", "The rest of the states lies in shells that aren't named, such as most elements' outer s, or in no orbital, as between the atoms. Most metals' empty p shells aren't projected on, so their neighbours' counts and shares take in part of that weight.", "These states are calculated without spin–orbit coupling, which would split In 5p and Ir 5d."], "structure": {"cell": {"a": 4.443, "c": 8.602}, "sites": [["Ir", "2c", "1/3", "2/3", 0.25], ["Zn", "2b", 0, 0, 0.25], ["In", "4f", "1/3", "2/3", 0.5818]], "relaxed_in": "r²SCAN", "starting_structure": "a calculated one from the Alexandria database"}, "values": {"filled_shells": {"Ir 5d": {"electrons_per_atom": 8.3, "centre_eV": -2.79, "lower_mark_eV": -5.0, "upper_mark_eV": -1.3}, "Zn 3d": {"electrons_per_atom": 10.0, "centre_eV": -7.54, "lower_mark_eV": -7.8, "upper_mark_eV": -7.0}, "In 5s": {"electrons_per_atom": 1.0, "centre_eV": -6.9, "lower_mark_eV": -9.9, "upper_mark_eV": -3.0}, "In 5p": {"electrons_per_atom": 2.4, "centre_eV": -4.21, "lower_mark_eV": -8.4, "upper_mark_eV": -0.9}}, "states_at_the_fermi_level_per_eV_per_atom": 0.21, "mean_states_per_eV_per_atom_in_ranges_from_the_fermi_level": {"−1.5 to 0 eV": 0.37, "−0.3 to 0 eV": 0.24, "0 to 0.3 eV": 0.2, "0 to 1.5 eV": 0.28}, "shares_at_the_fermi_level_percent": {"In 5p": 42, "Ir 5d": 34, "In 5s": 6, "Zn 3d": 1, "the rest": 17}, "states_at_the_fermi_level_per_eV_per_atom_of_its_element": {"Ir 5d": 0.29, "Zn 3d": 0.01, "In 5s": 0.027, "In 5p": 0.18}}, "ground_state": {"method": "r²SCAN", "program": "our DFT code", "energy_above_hull_meV_per_atom": 54, "magnetic_order": "none"}, "notes_on_the_results": {"notes": ["Within 1.5 eV of the Fermi level the density of states, per eV and atom and averaged over about 0.1 eV, is highest (0.62) at +1.20 eV. It stays above half of that from +0.98 to +1.43 eV. Within 1.5 eV of the Fermi level it is lowest (0.15) at +0.65 eV."]}, "run_times": {"this_property": ["Our DFT code, r²SCAN single point with density of states (8 atoms, 324 k-points, 2,312-point k-mesh for the density of states): 34 s on 4 vCPUs (AMD EPYC)."]}}